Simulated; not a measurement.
{"formula": "TlHgCl3", "space_group": "Pnma", "property": "the gap's shift by zero-point motion and by warming, and its slope", "method": {"name": "the gap with temperature, starting from the crystal as relaxed in r²SCAN+rVV10", "program": "VASP 6.6.1; our DFT code; the learned potential PET-OMAD", "settings": {"functional": "r2SCAN"}, "run_in": "r²SCAN", "in_general": "Second-order perturbation theory (Allen, Heine and Cardona, non-adiabatic) shifts the ground state's band edges by PBEsol's or r²SCAN's harmonic phonons, corrected for long polar waves. Thermal expansion comes from a learned potential, which relaxes the crystal itself, and its effect from the ground state's method. Anharmonicity, spin–orbit coupling and excitons are omitted. PBE's zero-point shifts mostly lie within 25% of measured ones (Miglio and others, 2020), and slopes are usually too gentle. A run that names no functional takes r²SCAN where the tool allows that for the crystal, and otherwise PBEsol. In our tests on 15 crystals, r²SCAN's zero-point shifts were 40% over measured ones at the median. PBEsol's shifts are ABINIT's or Quantum ESPRESSO 7.5's, with our own pseudopotentials. r²SCAN's are VASP's, from displaced supercells. Our scripts join the sums and work out α, the expansion, supercells' force constants and, outside ABINIT, the longest waves."}, "values": {"zero-point_shift_of_the_gap_with_r²SCAN's_phonons_in_meV": null, "shift_of_the_gap_at_300_K_from_the_static_crystal's_with_r²SCAN's_phonons_in_meV": null, "change_of_the_gap_with_temperature_near_300_K_with_r²SCAN's_phonons_in_meV/K": null, "change_of_the_gap_with_temperature_near_300_K_at_a_fixed_lattice_with_r²SCAN's_phonons_in_meV/K": -1.663, "zero-point_shift_of_the_gap_at_a_fixed_lattice_with_r²SCAN's_phonons_in_meV": -302, "shift_of_the_gap_at_300_K_at_a_fixed_lattice_with_r²SCAN's_phonons_in_meV": -670, "band_gap_at_300_K_with_r²SCAN's_phonons_in_eV": null, "Fröhlich_coupling_α_of_the_more_strongly_coupled_carrier_with_r²SCAN's_phonons": 7.2}, "structure": {"cell": {"a": 8.911, "b": 4.275, "c": 14.072}, "sites": [["Tl", "4c", 0.0601, 0.25, 0.1704], ["Hg", "4c", 0.3268, 0.25, 0.95], ["Cl", "4c", 0.2201, 0.25, 0.7909], ["Cl", "4c", 0.3441, 0.25, 0.5134], ["Cl", "4c", 0.4594, 0.25, 0.1044]], "relaxed_in": "r²SCAN+rVV10", "starting_structure": "a calculated one from the Materials Project"}, "notes_on_the_results": {"notes": ["The gap with temperature, by the non-adiabatic theory of Allen, Heine and Cardona in VASP, with r²SCAN's electrons and harmonic phonons in the ground state's own cell. Relaxed again in this calculation, the atoms move by up to 0.01 Å. Between the ground state's band edges this calculation has a gap of 2.74 eV.", "At a fixed lattice, zero-point motion moves the valence edge (at a point near k = (0, 0, 0.39)) by +134 meV and the conduction edge (at the zone-boundary point k = (0, 0, 0.5)) by −169, and so the gap by −302. At 300 K these are +308, −362 and −670 meV.", "For comparison, the long-range field of polar phonons alone would bind a hole by 136 meV (α = 7.2, with ⟨√m⟩² = 2.4 electron masses), and an electron by 88 meV (α = 4.6, with ⟨√m⟩² = 0.94 electron masses). That is Fröhlich's αħω, with ε∞ = 4.3, ε₀ = 16.6 and a mean polar phonon of 19 meV. The Born charges and ε∞ are by perturbation theory in our DFT code, with r²SCAN.", "The phonons' mean energy is 13 meV. The atoms' root mean square displacements along one axis at 0 and 300 K are, in pm: Cl 6.6 and 16.2; Hg 4.5 and 16.5; Tl 4.8 and 17.8.", "The thermal expansion is left out, since in the learned potential PET-OMAD, which relaxes the structure in place of DFT, some modes change so steeply with strain that the approximation fails by 300 K, as it does near a soft mode or in a very anharmonic crystal. Taken at face value it gives a mean linear coefficient of 57.9 × 10⁻⁶/K.", "Without the expansion there are no totals. At a fixed lattice, the gap changes by −1.663 meV/K near 300 K.", "The phonons were calculated in one supercell, of 80 atoms and with one wave vector for its electrons, and interpolated to a mesh of 8×18×6, with a correction for longer polar waves. Halving that mesh moves the shifts at 0 and 300 K by 45 and 6 meV, and the slope by 0.13 meV/K. A hole couples so strongly that it may well trap itself, which this theory leaves out. The sum's broadening, of 20 meV, makes the polar phonons' part of the slope a tenth or two too steep. The conduction edge's shift was taken 0.07 Å⁻¹ from it, at the nearest point that the sums' meshes hold, which makes it less sure. Spin–orbit coupling is left out, which with Hg and Tl can change an edge and its shift."]}, "run_times": {"this_calculation": ["Our DFT code, r²SCAN single point (20 atoms, 36 k-points): 19 s on 4 vCPUs (Intel Xeon).", "Our DFT code, r²SCAN DFPT permittivity and Born charges with their ground state (20 atoms, 36 k-points, further k-points of its own for the field's response): 20 s on 16 vCPUs (AMD EPYC).", "The learned potential PET-OMAD, relaxation, and quasi-harmonic phonons in supercells (20-atom unit cell): 5.0 min on 4 vCPUs (AMD EPYC).", "Our DFT code, r²SCAN+rVV10 single point with band energies (20 atoms, 16 k-points, bands at 1 k-point): 9 s on 4 vCPUs (AMD EPYC).", "Our DFT code, r²SCAN+rVV10 single point with band energies, 3 runs (20 atoms, 16 k-points, bands at 20 k-points): 8 s each on 16 vCPUs (AMD EPYC), summing to 24 s."]}}